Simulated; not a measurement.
{"formula": "Cs4KLiFe2F12", "space_group": "R-3m", "property": "lattice thermal conductivity", "of": {"temperature_K": 300}, "method": {"name": "the phonons' Boltzmann equation with three-phonon, four-phonon and isotope scattering but none by spins, and wave-like tunnelling between branches, on forces from r²SCAN+U", "program": "The DFT code, phono3py 4.13 and FourPhonon 1.3, with our own scripts for the force constants", "known_error": "In our tests near 300 K, some in PBEsol, crystals that were too anharmonic for this method or had imaginary modes came out at 0.3 to 4 times the measured value."}, "notes": ["The crystal is taken as perfectly ordered, and any mixing of its elements on one kind of site, as in a solid solution, would usually lower the conductivity, and greatly if their masses differ widely.", "The forces are those of the antiferromagnetic state that was calculated, at 0 K. Heat that the spins carry is left out, and so is their scattering of phonons. That scattering would lower the lattice's part, above all where the spins are disordered. In our test at 300 K, MnF₂, MnO and MnTe, and NiO and Fe₂O₃ with a U, came out at 0.7 to 1.4 times their measured conductivities, but Cr₂O₃ at 3.4 times.", "An element's sites are numbered in the order in which the structure lists them.", "Wavevectors q are in the reciprocal axes of the conventional cell.", "The remaining notes are on the crystal's structure and ground state.", "In our tests on five chlorides and bromides, the gap in r²SCAN with a U was up to 1.5 eV too narrow. We have tested no fluoride, whose gap may be several eV too narrow.", "r²SCAN+U can choose the wrong magnetic order, or give one to a crystal that really has none."], "caution": "Some of these results are doubtful; see the notes after them.", "structure": {"cell": {"a": 6.344, "c": 30.877}, "sites": [["Cs", "6c", 0, 0, 0.1333], ["Cs", "6c", 0, 0, 0.2855], ["K", "3a", 0, 0, 0], ["Li", "3b", 0, 0, 0.5], ["Fe", "6c", 0, 0, 0.4159], ["F", "18h", 0.1384, 0.8616, 0.4565], ["F", "18h", 0.1457, 0.8543, 0.6184]], "relaxed_in": "r²SCAN+U (U = 2.5 eV on Fe)", "starting_structure": "a calculated one from the Materials Project"}, "values": {"conductivity_W_per_m_K": null}, "ground_state": {"method": "r²SCAN+U", "program": "dft", "energy_above_hull_meV_per_atom": 0, "magnetic_order": "antiferromagnetic", "kind_of_order_is_decided_in_this_method": false}, "notes_on_the_results": {"notes": ["The conductivity isn't settled, since at 300 K the calculated widths of its phonons are on average 11.0% of their frequencies, and we trust this perturbation theory only up to 8%. Without four-phonon scattering, whose calculated rates are unsure once they are so high, the mean width would be 5.7%. The fitted force constants give no imaginary phonon.", "The solution itself came to 0.65 W/(m K), as a mean over directions. That and the figures below may be far off, and count as no values. In our tests, crystals that were too anharmonic mostly came out at 0.4 to 0.9 times their measured conductivities, but CuI at 4 times. The force constants were fitted to the forces in 70 randomly displaced supercells, with Born charges found by perturbation theory with PBEsol+U, on the crystal as relaxed in that, with a U of 3.5 eV on Fe.", "By direction, the solution came to 0.65 W/(m K) in the plane of a and b, and 0.65 along c.", "The heat capacity is 2.05 MJ/(m³ K). In displacements as large as classical thermal motion's, the cubic forces are 26% of the harmonic ones. The strongest bonds set that figure, which says little of a loosely held atom. Over all the modes, most of which carry little heat, the phonons' widths are on average 11.0% of their frequencies, and would be 5.7% without four-phonon scattering. Four-phonon collisions make 25% of the scattering of those that carry the heat.", "Half of the heat is carried by phonons below 32 cm⁻¹, and nine tenths below 115, in a spectrum that reaches 565 and whose widest gap runs from 409 to 442. Half is carried by free paths of over 8.2 nm, in modes that hold 0.59% of the heat capacity. Half is carried by phonons that are faster than 1.7 km/s, and half by those that live longer than 4.6 ps. These medians follow whichever modes still carry the heat, so more scattering can raise them.", "By frequency, in steps of 50 cm⁻¹ from zero, the shares of the heat are 76, 12, 3, 1, 1 and 2%, with 4% above 300. By branch, counted from the lowest at each wavevector, the first 6 carry 17, 25, 29, 3, 3 and 1%, and the other 54 together 23%.", "These are the 8 modes with the largest shares of the heat on this mesh of 441 wavevectors, each with its number of equivalent wavevectors, its frequency, speed and lifetime, and their joint share: branch 3 at q = (1/7, 0, 0), ×6, 31 cm⁻¹, 3.4 km/s, 8.8 ps, 9.0%; branch 3 at q = (1/7, 0, 1/3), ×6, 32 cm⁻¹, 3.2 km/s, 6.5 ps, 5.2%; branch 3 at q = (0, 1/7, 1/3), ×6, 33 cm⁻¹, 3.2 km/s, 5.7 ps, 4.5%; branch 3 at q = (0, 0, 1/3), ×2, 13 cm⁻¹, 3.6 km/s, 24 ps, 3.3%; branch 2 at q = (1/7, 0, 0), ×6, 17 cm⁻¹, 1.9 km/s, 8.5 ps, 2.7%; branch 1 at q = (0, 1/7, 1/3), ×6, 17 cm⁻¹, 1.8 km/s, 8.4 ps, 2.1%; branch 1 at q = (1/7, 0, 0), ×6, 16 cm⁻¹, 1.8 km/s, 6.5 ps, 1.9%; branch 2 at q = (1/7, 0, 1/3), ×6, 18 cm⁻¹, 1.9 km/s, 6.9 ps, 1.9%. The modes nearest Γ also stand for the longer waves that the mesh misses, so their shares, and those of the lowest frequencies, depend on the mesh. The four-phonon rates are sampled at random, so the lifetime and share of a mode that is scattered mostly that way can be far off.", "It would be 26% higher without four-phonon scattering, the same with one isotope of each element, and the same by relaxation times, which treat every collision as resisting the flow. Tunnelling between modes gives 42% of it, or 0.27 W/(m K), which is left out of the shares of the heat above. Our own correction for the longest sound waves, which phono3py's mesh samples poorly, gives 8% of the conductivity. In grains of 100 nm, whose walls scatter every phonon, it is 0.61 W/(m K), or 94% as much. That includes 0.27 W/(m K) of tunnelling, which was calculated again with the walls' scattering added to the modes' widths. Of the heat in those grains, tunnelling aside, half is carried below 33 cm⁻¹ and nine tenths below 123, and the lowest three branches carry 67%. With tunnelling, the conductivity within such a grain is 0.60 W/(m K) along a, 0.60 along b and 0.62 along c. Tunnelling isn't calculated again for the mean values without four-phonon scattering and with one isotope of each element, but is held at 0.27 W/(m K).", "By the fitted force constants, the lowest optical mode at Γ is 46 cm⁻¹, moving the atoms mostly perpendicular to c, with 58% of its kinetic energy on Cs (45% on Cs2 and 13% on Cs1) and 33% on F (29% on F2); and the lowest mode of the waves that double the cell, at q = (0, 0, 3/2), is 25 cm⁻¹, moving the atoms mostly perpendicular to c, with 51% of its kinetic energy on Cs (45% on Cs2), 30% on F (24% on F2) and 13% on Fe. Under 40 cm⁻¹ the fit can be off by tens of cm⁻¹, and can hide a weak instability. A mode can be low because its atoms are heavy, so these shares needn't show which atom is held most loosely.", "At 300 K its phonons are strongly damped. Heat then also shifts their frequencies, which is left out, and can change the value by a third or more.", "A separate calculation of its harmonic spectrum, by frozen waves, found no imaginary mode at its own wavevectors.", "The remaining notes are on the crystal's structure and ground state.", "The magnetic order is undecided, since the lowest states are too close to rank with confidence.", "The gap depends on the order: in r²SCAN+U and on the same k-points, another state, with a net moment of 10.0 μB per formula unit, has a gap that is 0.08 eV narrower."]}, "run_times": {"this_property": ["Drawing of randomly displaced supercells: 2 s on 4 vCPUs (AMD EPYC).", "r²SCAN+U single point, 74 runs (spin-polarised): from 12 s (60 atoms, 4 k-points) to 40 s (100 atoms, 4 k-points) on 16 vCPUs (AMD EPYC), summing to 29 min.", "PBEsol+U single point, 2 runs (20 atoms, spin-polarised): 18 s (32 k-points) and 33 s (108 k-points) on 4 vCPUs (AMD EPYC).", "PBEsol+U relaxation (20 atoms, 32 k-points, spin-polarised, 6 steps): 15 s on 16 vCPUs (AMD EPYC).", "PBEsol+U single point with band energies, 2 runs (20 atoms, 108 k-points, spin-polarised): 24 s (bands at 40 k-points) and 24 s (bands at 36 k-points) on 16 vCPUs (AMD EPYC).", "PBEsol+U DFPT permittivity and Born charges with their ground state (20 atoms, 32 k-points, further k-points of its own for the field's response, spin-polarised): 33 s on 16 vCPUs (AMD EPYC).", "phono3py and FourPhonon, phonon Boltzmann transport with three-phonon scattering and randomly sampled four-phonon processes, after a fit of force constants to given forces (20 atoms, 441 three-phonon q-points): 7.3 min on 16 vCPUs (AMD EPYC).", "Together these used 10 vCPU-hours."]}}